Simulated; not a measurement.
{"material": "amorphous Ge₃₃Se₅₇Te₁₀", "family": "infrared chalcogenide glasses", "design": {"base": "Se", "second": "Te", "second_percent": 10, "third": "Ge", "third_percent": 33, "fourth": null, "fourth_percent": 0}, "nominal_atomic_percent": {"Ge": 33.0, "Se": 57.0, "Te": 10.0}, "method": "One cell of this glass, which learned potentials quenched from the melt and DFT then relaxed. One cell's values scatter about the glass's. The melts were cooled under a load, which was chosen to bring six trial glasses near their measured densities. So fast a quench leaves more disorder than a real glass has, and the composition may really crystallise or unmix. VASP then calculated the cells in r²SCAN+rVV10 at one k-point, without spin. A cell counts as relaxed if no force is over 0.15 eV/Å. A learned potential proposes how the ions follow a strain or a field, and directions in which it slides are pinned. That can leave one cell's modulus a fifth too high. The moduli are Voigt's averages, an upper bound. Neighbours are counted within 0.4 Å of the sum of their covalent radii but not across four-membered rings, and their means are over the atoms. The mean bond length averages each kind of bond's median. The formation energy is from the elements' crystals and molecules, whose runs had their own cutoff and k-meshes, with no correction. The electrons' responses are plain r²SCAN's. The spectrum is of independent electrons on a finer mesh, with the empty bands raised by HSE06's shift. Tauc's line is fitted where α is 100,000 to 400,000 per cm. The index is at 1550 nm, from that spectrum alone. The index leaves out the defects' absorption, below the Tauc gap or under 0.25 eV in r²SCAN. A nearly gapless cell's index can be a fifth from the others'.", "check_against_measurements": {"summary": "Against measurements on chalcogenide films and glasses, this method's mean error, and its root-mean-square error in a change, were: density 3% low and 4% (32 cases, and 1 with no value); Young's modulus 14% low and 20% (32 cases); index 7% high and 11% (18 cases); dielectric constant κ 4% high and 24% (8 cases, and 2 with no value); Tauc gap 22% low and 29% (27 cases). Over amorphous materials of all sorts, they were 1% high and 2% for 50 bond lengths, and 1% high and 13% for 53 coordination numbers. Between like materials the Tauc gap did no better than predicting no change. There were too few cases to judge dielectric constant κ. No formation energy or thermal conductivity was compared.", "properties": {"density": {"bar": "met", "least_change_taken_as_resolved": "10%"}, "Young's modulus": {"bar": "missed, with an error in a change of 20%, against a bar of 13% and 44% for predicting no change", "least_change_taken_as_resolved": "22%"}, "refractive index": {"bar": "missed, with an error in a change of 11%, against a bar of 3.5% and 22% for predicting no change", "least_change_taken_as_resolved": "13%"}, "mean bond length": {"bar": "missed, with an error in a change of 2.7% among films, against a bar of 2% and 22% for predicting no change", "least_change_taken_as_resolved": "4%"}, "mean coordination number": {"bar": "missed, with an error in a change of 13% (15% among films), against a bar of 10% and 69% for predicting no change", "least_change_taken_as_resolved": "17%"}}, "failed": {"Tauc gap, between like materials": "an error in a change of 29%, against a bar of 9% and 24% for predicting no change"}}, "atoms_in_the_cell": {"Ge": 33, "Se": 57, "Te": 10}, "density_g_per_cm3": 4.476, "youngs_modulus_gpa": 21.366, "mean_coordination": 2.68, "mean_bond_length_angstrom": 2.426, "formation_energy_ev_per_atom": -0.157, "static_dielectric_constant": 10.824, "refractive_index": 2.756, "tauc_gap_ev": 1.27, "bulk_modulus_gpa": 15.402, "shear_modulus_gpa": 8.42, "electronic_dielectric_constant": 7.283, "hse06_gap_between_levels_at_gamma_ev": 1.065, "failures": [], "structure_from_the_learned_potential": {"cubic_cell_side_angstrom": 14.534, "positions_angstrom": {"Ge": [[6.278, 7.489, 2.738], [5.081, 10.088, 9.085], [5.924, 4.427, 1.8], [0.808, 0.052, 4.062], [6.55, 0.167, 9.228], [12.416, 10.01, 5.785], [2.887, 7.465, 8.599], [2.742, 9.461, 11.817], [8.658, 14.217, 4.594], [11.961, 11.124, 9.32], [11.901, 12.881, 13.13], [8.505, 3.863, 12.086], [0.94, 13.944, 0.709], [8.855, 4.251, 8.64], [13.187, 0.071, 10.311], [0.045, 3.334, 11.422], [1.884, 6.173, 13.063], [10.527, 9.775, 11.705], [13.866, 2.666, 7.948], [6.569, 12.575, 7.072], [0.602, 11.339, 5.433], [8.672, 6.648, 11.163], [1.705, 8.038, 2.331], [10.524, 1.745, 2.957], [1.667, 3.058, 5.746], [3.879, 1.626, 0.344], [7.229, 10.464, 3.52], [13.222, 7.47, 3.207], [9.244, 10.872, 0.258], [6.732, 2.065, 2.666], [13.794, 5.582, 14.382], [8.58, 3.577, 5.252], [6.356, 1.06, 12.178]], "Se": [[12.185, 8.919, 10.276], [14.388, 9.749, 7.066], [13.133, 11.614, 4.204], [5.709, 2.203, 10.125], [0.721, 1.082, 11.013], [0.666, 6.583, 4.099], [8.276, 14.212, 7.568], [8.606, 0.573, 2.018], [4.731, 13.708, 8.069], [4.475, 10.981, 11.222], [7.188, 5.388, 5.715], [4.58, 3.851, 14.445], [10.171, 3.27, 6.932], [10.009, 5.584, 12.827], [9.62, 6.482, 9.01], [5.033, 0.498, 2.103], [1.59, 1.892, 7.859], [2.262, 4.248, 11.712], [7.351, 13.686, 11.199], [9.493, 2.702, 10.299], [7.893, 2.195, 13.64], [7.0, 1.722, 5.062], [2.675, 1.745, 4.146], [3.248, 4.839, 6.075], [14.287, 7.124, 12.606], [10.815, 11.055, 7.227], [10.278, 11.95, 10.81], [5.656, 9.729, 1.784], [8.254, 8.992, 11.349], [11.055, 9.488, 13.995], [7.315, 8.408, 4.704], [1.232, 12.963, 13.071], [1.416, 8.675, 10.002], [5.206, 7.737, 9.071], [4.308, 0.249, 13.005], [13.939, 12.363, 9.812], [13.196, 3.502, 13.34], [3.783, 7.574, 12.892], [6.722, 5.352, 11.497], [12.359, 0.862, 8.236], [11.622, 0.529, 12.005], [4.504, 5.958, 3.1], [1.51, 1.724, 0.488], [13.385, 4.295, 9.635], [1.457, 13.358, 6.176], [2.329, 10.142, 4.177], [1.464, 5.493, 0.779], [7.257, 10.713, 8.362], [11.507, 8.04, 4.817], [9.493, 13.034, 13.94], [2.045, 12.954, 2.519], [9.374, 11.025, 2.663], [10.992, 0.586, 4.883], [14.066, 9.079, 1.74], [9.659, 3.954, 3.202], [12.267, 1.921, 1.377], [3.555, 10.833, 7.425]], "Te": [[11.936, 5.798, 1.598], [13.68, 3.744, 5.621], [2.52, 4.924, 8.549], [3.339, 8.607, 6.102], [0.914, 10.442, 13.43], [7.056, 9.57, 14.011], [7.616, 6.21, 0.951], [6.359, 4.242, 7.876], [12.815, 13.944, 1.215], [5.806, 12.376, 4.577]]}}, "structure_relaxed_by_dft": {"cubic_cell_side_angstrom": 14.474, "positions_angstrom": {"Ge": [[6.093, 7.453, 2.676], [5.064, 9.967, 9.121], [5.896, 4.376, 1.719], [0.881, 0.089, 3.973], [6.435, 0.173, 9.187], [12.446, 10.092, 5.684], [3.202, 7.205, 8.844], [2.784, 9.445, 11.846], [8.516, 14.207, 4.682], [11.977, 11.134, 9.205], [11.926, 12.808, 13.133], [8.528, 3.794, 12.103], [0.901, 14.062, 0.514], [8.809, 4.202, 8.652], [13.179, 0.076, 10.252], [0.078, 3.362, 11.355], [1.88, 6.179, 13.121], [10.585, 9.751, 11.626], [13.756, 2.67, 7.862], [6.446, 12.505, 7.055], [0.828, 11.202, 5.16], [8.703, 6.598, 11.16], [1.719, 8.225, 2.379], [10.405, 1.772, 2.962], [1.61, 3.131, 5.679], [3.802, 1.621, 0.276], [7.035, 10.457, 3.4], [13.135, 7.493, 3.168], [9.194, 10.774, 0.201], [6.602, 2.067, 2.648], [13.724, 5.501, 14.36], [8.443, 3.62, 5.263], [6.348, 1.008, 12.176]], "Se": [[12.225, 8.92, 10.145], [14.421, 9.721, 6.891], [13.19, 11.675, 4.103], [5.66, 2.2, 10.163], [0.775, 1.12, 10.908], [0.628, 6.669, 4.092], [8.177, 14.169, 7.531], [8.464, 0.577, 2.08], [4.61, 13.649, 8.048], [4.408, 11.047, 11.173], [7.199, 5.503, 5.87], [4.608, 3.805, 14.264], [10.051, 3.163, 6.913], [10.061, 5.525, 12.803], [9.628, 6.424, 8.996], [4.91, 0.505, 2.083], [1.484, 1.808, 7.674], [2.317, 4.262, 11.717], [7.332, 13.608, 11.116], [9.474, 2.63, 10.287], [7.937, 2.096, 13.654], [6.832, 1.797, 5.065], [2.699, 1.902, 4.051], [3.223, 4.856, 6.181], [14.219, 7.055, 12.587], [10.807, 11.09, 7.139], [10.302, 11.922, 10.735], [5.497, 9.698, 1.656], [8.292, 8.96, 11.315], [11.072, 9.443, 13.937], [7.015, 8.445, 4.648], [1.132, 12.978, 12.85], [1.548, 8.436, 10.099], [5.434, 7.691, 9.576], [4.316, 0.122, 12.977], [13.97, 12.332, 9.716], [13.129, 3.439, 13.254], [3.769, 7.6, 13.092], [6.745, 5.31, 11.552], [12.242, 0.872, 8.224], [11.649, 0.503, 11.984], [4.458, 5.776, 3.087], [1.447, 1.894, 0.294], [13.374, 4.327, 9.559], [1.742, 13.219, 5.922], [2.492, 10.105, 3.884], [1.434, 5.383, 0.838], [7.212, 10.681, 8.343], [11.418, 8.152, 4.741], [9.458, 12.933, 13.841], [1.997, 12.994, 2.244], [9.234, 10.898, 2.602], [10.883, 0.574, 4.876], [13.936, 9.063, 1.648], [9.525, 3.99, 3.203], [12.095, 2.0, 1.334], [3.46, 10.412, 7.449]], "Te": [[11.839, 5.756, 1.601], [13.553, 3.83, 5.565], [2.748, 4.664, 8.755], [3.147, 8.051, 6.403], [1.049, 10.494, 13.501], [7.014, 9.467, 13.872], [7.577, 6.223, 0.951], [6.305, 4.269, 7.941], [12.752, 13.972, 1.186], [5.65, 12.339, 4.563]]}}, "run_times": ["melt and quench on a learned NEP in LAMMPS, and an anneal on PET-MAD-S 1.6, 6 runs (100 atoms): 1,202 to 1,268 s each on 4 vCPUs (AMD EPYC).", "r²SCAN+rVV10 relaxation in VASP, 6 runs (100 atoms): 616 to 1,146 s each on 16 vCPUs (AMD EPYC, Intel Xeon).", "r²SCAN response to a field in VASP, 4 runs (100 atoms): 1,023 to 2,143 s each on 16 vCPUs (AMD EPYC, Intel Xeon).", "r²SCAN+rVV10 force constants in VASP, 4 runs (100 atoms): 356 to 589 s each on 16 vCPUs (AMD EPYC, Intel Xeon).", "r²SCAN+rVV10 elastic constants in VASP, 6 runs (100 atoms): 783 to 1,542 s each on 16 vCPUs (AMD EPYC).", "HSE06 levels in VASP, 4 runs (100 atoms): 169 to 218 s each on 16 vCPUs (AMD EPYC, Intel Xeon).", "r²SCAN optical spectrum in VASP, 4 runs (100 atoms): 468 to 1,032 s each on 16 vCPUs (AMD EPYC, Intel Xeon)."]}